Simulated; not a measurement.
{"formula": "HfGeCl6", "space_group": "P-31c", "property": "relaxed structure and formation energy", "method": {"name": "r²SCAN+rVV10", "program": "dft", "known_error": "On layered crystals in our tests, it missed measured formation enthalpies by 0.08 eV per atom and volumes by 1.9% on average. Its competing phases and elements may have used any of our builds. Put on one zero, their energies agreed within 0.13 meV per atom in nine of ten, but about one magnetic run in fifty ended in another state."}, "notes": ["A learned potential took the relaxation's first steps, and DFT finished it. No distortion of lower symmetry was looked for, except any that an order of spins or orbitals brings, so the crystal may be unstable against one.", "The values with spin–orbit coupling rest on a further run, with no atom moved. All the others leave it out.", "The hull is built from a list of measured and predicted phases of these elements, in the same method. Most of those were relaxed by a learned potential and then loosely by DFT, which in a few left the potential's cell as it was.", "In our tests the cohesive energies of 22 transition metals missed by 0.4 eV per atom on average, and a compound carries its elements' errors in proportion.", "Through its 6 Cl, Hf shares edges with 3 Ge. Through its 6 Cl, Ge shares edges with 3 Hf.", "The formation energy is relative to hcp Hf, diamond Ge and Cl₂ molecules.", "Our list of phases has no other structure of this formula, so none was compared.", "The gap of a halide in r²SCAN+rVV10 is typically 25 to 35% too narrow, by our tests."], "values": {"formation_energy_eV_per_atom": -1.717, "energy_above_hull_meV_per_atom": 0, "cohesive_energy_eV_per_atom": 4.04, "band_gap_eV": 3.56, "gap_is_direct": false, "least_direct_gap_eV": 3.58, "density_g_per_cm3": 3.6, "volume_Å3_per_atom": 26.72, "magnetic_order": "none", "formation_energy_with_spin_orbit_eV_per_atom": -1.714, "band_gap_with_spin_orbit_eV": 3.47, "least_direct_gap_with_spin_orbit_eV": 3.49, "dimensions_of_bonding": 2, "is_polar": false, "nearest_neighbours_Å": {"Hf–Cl": 2.46, "Ge–Cl": 2.64}, "neighbours": {"Hf": "6 Cl at 2.46 Å [HfCl₆ octahedron]", "Ge": "6 Cl at 2.64 Å [GeCl₆ octahedron, angles 81 to 94°]", "Cl": "1 Hf at 2.46 Å and 1 Ge at 2.64 Å (Hf–Cl–Ge 96°)"}, "shortest_distances_of_other_pairs_Å": {"Hf–Ge": 3.78}, "lowest_mixture_of_other_formulas": [{"formula": "HfCl4", "space_group": "P2/c", "share_of_atoms": 0.625, "formation_energy_eV_per_atom": -2.168, "structure_is_from": "the Materials Project"}, {"formula": "GeCl4", "space_group": "P2_1/c", "share_of_atoms": 0.312, "formation_energy_eV_per_atom": -1.155, "structure_is_from": "the Materials Project"}, {"formula": "Ge", "share_of_atoms": 0.062}], "energy_above_that_mixture_meV_per_atom": 0}, "structure": {"cell": {"a": 6.539, "c": 11.545}, "sites": [["Hf", "2c", "1/3", "2/3", 0.25], ["Ge", "2a", 0, 0, 0.25], ["Cl", "12i", 0.0299, 0.3551, 0.1279]], "relaxed_in": "r²SCAN+rVV10", "before_relaxation": {"source": "a guess, made by putting other elements into another crystal's structure, and relaxing or resizing it with learned potentials", "space_group": "P-31c", "cell": {"a": 6.604, "c": 12.115}, "sites": [["Hf", "2c", "1/3", "2/3", 0.25], ["Ge", "2a", 0, 0, 0.25], ["Cl", "12i", 0.0377, 0.3569, 0.1322]]}}, "notes_on_the_results": {"notes": ["The strongest bonds, judged by their lengths, form layers, and the shortest contact between those is Cl–Cl at 3.63 Å.", "The relaxed crystal is itself among the listed phases, one built by analogy with a form of HfSnCl₆.", "No moments survive from a start with parallel spins.", "The band gap is indirect, from a point near k = (0.13, 0.07, 0.08) to a point near k = (0.36, −0.18, 0.39). The least direct gap lies at a point near k = (0.2, 0.2, 0.47). Here k is in the reciprocal axes of the conventional cell."]}, "run_times": {"relaxation_and_ground_state": ["The learned potential PET-MAD, first guess at the structure, which DFT may not use (16 atoms): 16 s on 4 vCPUs (AMD EPYC).", "r²SCAN+rVV10 single point, 2 runs (16 atoms): 11 s (18 k-points) and 21 s (32 k-points, spin-polarised) on 4 vCPUs.", "r²SCAN+rVV10 relaxation, 2 runs (16 atoms): 8 s (144 k-points, 2 steps) and 11 s (32 k-points, 7 steps) on 16 vCPUs (AMD EPYC).", "r²SCAN+rVV10 single point with band energies, 3 runs (16 atoms, 32 k-points): from 7 s (bands at 31 k-points) to 9 s (bands at 25 k-points) on 16 vCPUs (AMD EPYC), summing to 25 s.", "r²SCAN+rVV10+SOC single point with band energies (16 atoms, 18 k-points, bands at 14 k-points): 10 s on 16 vCPUs (AMD EPYC).", "Together these used 18 vCPU-minutes."]}}